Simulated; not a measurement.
{"material": "amorphous Zr₀.₉Hf₀.₁O₂ on Si", "family": "amorphous insulators on silicon, germanium and other cubic channels", "design": {"channel": "Si", "host": "Zr", "guest": "Hf", "share": 0.1, "nitrogen": 0}, "what": "one periodic stack of amorphous Zr₀.₉Hf₀.₁O₂ and Si(001), with two interfaces", "formula": "Hf4Zr33O90Si88", "method": "A stack is periodic, with two abrupt interfaces on Si(001), and has no native oxide, interlayer, hydrogen or fixed charge. The insulator has just enough extra anions to take the electrons of the faces' cut bonds. The insulator was melted and quenched between the faces by the learned potential PET-MAD, with every mass set to 25 u, under restraints that keep the channel whole, its back bonds free of anions, the anions apart and the film unpolarised. Then r²SCAN relaxed it for up to about eight steps at one k-point, with the channel's inner planes held, and lined up the two sides by the potentials at their atoms. The insulator's edges are medians over 6 cells of the glass alone, which PET-MAD quenched and r²SCAN relaxed. They are from PBE0 with 1/ε∞ of exact exchange, in one snapshot of PET-MAD's zero-point and 300 K vibrations. The channel's edges are HSE06's at r²SCAN's lattice, with the valence edge raised as spin–orbit coupling raises r²SCAN's. The code is our DFT code, but for the channel's lattice and spin–orbit shift and the glass's ε∞, which are VASP's.", "check_against_measurements": {"summary": "This method failed its check, against internal photoemission from one group on 12 channels and photoemission from seven groups on silicon. Between channels, a change in the insulator's conduction edge over the channel's valence edge was 0.68 eV off (root mean square), where 0.5 was allowed and predicting no change gives 0.70. A change of insulator was 0.69 eV off for electrons, against 0.64, and 0.87 for holes, against 0.92. Without silica, both were about twice as far off as predicting no change. Against internal photoemission, the conduction edges of insulators other than silica lay 0.5 eV too low on silicon, on average, and 0.5 eV too high on germanium. Barriers for holes were 0.7 eV too high on average, and Al₂O₃'s and HfO₂'s on silicon 0.9 to 2.3 eV too high. Nine of the alloy channels weren't compared, SiGe among them. The channel's gap, which the barrier for electrons subtracts, is unchecked, as are the density, the permittivity and the bonds.", "properties": {}}, "caveats": ["The potential feels no long-range field, and it sets where the ions near the interface end up, and so the interface's dipole. Melting eight pairs again in r²SCAN moved their mean barriers by up to 0.7 eV, and the standard errors leave that out.", "A stack has a gap if r²SCAN gives it over 0.3 eV at its one k-point. The others are averaged in, and the mean is unsound if they are the majority.", "By our own rule, a cell is partly crystallised if its cations' strongest Bragg peak is over half a perfect crystal's. Glassy ones have 0.15 to 0.4 of it, and some lie between.", "The hybrid's gaps of these glasses can miss those of real films by about 2 eV either way. Silica's is 9.9 eV against a measured 8.9 (Afanas'ev and Stesmans, 2000)."], "why_null": "On silicon, melts by this potential put the conduction edges of Al₂O₃, AlN and ZrO₂ 0.9 to 1.7 eV below those from internal photoemission, so such melts' barriers are left null where the cations are mostly Al or mostly Zr.", "against_photoemission": "This very pair wasn't compared. In the check's ZrO₂ on Si, the insulator's conduction edge over the channel's valence edge is 0.57 eV below the median of 3 series of measurements (whose values span 1.0 eV), and the barrier for holes is 0.30 eV above the median of 3 series of measurements (whose values span 0.6 eV). This design may miss by another amount.", "this_stack": {"electron_barrier_ev": null, "hole_barrier_ev": null, "r2scan_gap_at_one_k_point_ev": 1.206}, "mean_of_all_stacks": {"electron_barrier_ev": null, "hole_barrier_ev": null, "percent_with_a_gap": 100.0}, "partly_crystallised": false, "strongest_bragg_peak_of_the_cations": 0.294, "mean_atom_of_the_channel_faces": {"bonds_to_insulator_anions": 2.0, "bonds_to_insulator_cations": 0.0, "bonds_along_the_face": 0.0, "share_with_under_four_bonds": 0.0}, "largest_force_left_ev_angstrom": 0.074, "quench_ps": 14.1, "structure_from_learned_potential": {"lattice_angstrom": [[10.88, 0.0, 0.0], [0.0, 10.88, 0.0], [0.0, 0.0, 29.987]], "sites_fractional": [["Si", 0.0322, 0.0372, 0.4551], ["Si", 0.2523, 0.232, 0.4542], ["Si", 0.9807, 0.4726, 0.4492], ["Si", 0.2482, 0.7812, 0.4569], ["Si", 0.4641, 0.9808, 0.4583], ["Si", 0.7646, 0.2753, 0.4596], ["Si", 0.5356, 0.535, 0.4571], ["Si", 0.75, 0.7359, 0.4516], ["Si", 0.1343, 0.3713, 0.4092], ["Si", 0.3779, 0.1202, 0.4061], ["Si", 0.1238, 0.8873, 0.4069], ["Si", 0.372, 0.6326, 0.4155], ["Si", 0.6283, 0.3821, 0.4104], ["Si", 0.8735, 0.1313, 0.4129], ["Si", 0.623, 0.8787, 0.4138], ["Si", 0.8757, 0.6192, 0.4047], ["Si", 0.0006, 0.2504, 0.3641], ["Si", 0.2511, 0.0023, 0.3607], ["Si", 0.002, 0.7525, 0.3633], ["Si", 0.2547, 0.5046, 0.3655], ["Si", 0.5039, 0.2527, 0.3644], ["Si", 0.7494, 0.0023, 0.3665], ["Si", 0.4998, 0.7519, 0.366], ["Si", 0.7489, 0.4975, 0.361], ["Si", 0.125, 0.125, 0.3175], ["Si", 0.375, 0.375, 0.3175], ["Si", 0.125, 0.625, 0.3175], ["Si", 0.375, 0.875, 0.3175], ["Si", 0.625, 0.125, 0.3175], ["Si", 0.875, 0.375, 0.3175], ["Si", 0.625, 0.625, 0.3175], ["Si", 0.875, 0.875, 0.3175], ["Si", 0.0, 0.0, 0.2721], ["Si", 0.25, 0.25, 0.2721], ["Si", 0.0, 0.5, 0.2721], ["Si", 0.25, 0.75, 0.2721], ["Si", 0.5, 0.0, 0.2721], ["Si", 0.75, 0.25, 0.2721], ["Si", 0.5, 0.5, 0.2721], ["Si", 0.75, 0.75, 0.2721], ["Si", 0.125, 0.375, 0.2268], ["Si", 0.375, 0.125, 0.2268], ["Si", 0.125, 0.875, 0.2268], ["Si", 0.375, 0.625, 0.2268], ["Si", 0.625, 0.375, 0.2268], ["Si", 0.875, 0.125, 0.2268], ["Si", 0.625, 0.875, 0.2268], ["Si", 0.875, 0.625, 0.2268], ["Si", 0.0, 0.25, 0.1814], ["Si", 0.25, 0.0, 0.1814], ["Si", 0.0, 0.75, 0.1814], ["Si", 0.25, 0.5, 0.1814], ["Si", 0.5, 0.25, 0.1814], ["Si", 0.75, 0.0, 0.1814], ["Si", 0.5, 0.75, 0.1814], ["Si", 0.75, 0.5, 0.1814], ["Si", 0.125, 0.125, 0.1361], ["Si", 0.375, 0.375, 0.1361], ["Si", 0.125, 0.625, 0.1361], ["Si", 0.375, 0.875, 0.1361], ["Si", 0.625, 0.125, 0.1361], ["Si", 0.875, 0.375, 0.1361], ["Si", 0.625, 0.625, 0.1361], ["Si", 0.875, 0.875, 0.1361], ["Si", 0.0036, 0.9949, 0.0903], ["Si", 0.2511, 0.254, 0.0905], ["Si", 0.001, 0.4995, 0.0877], ["Si", 0.2541, 0.7523, 0.0899], ["Si", 0.4984, 0.9995, 0.0909], ["Si", 0.7521, 0.2524, 0.0902], ["Si", 0.4997, 0.5008, 0.0901], ["Si", 0.7525, 0.7517, 0.09], ["Si", 0.1369, 0.3793, 0.0414], ["Si", 0.3807, 0.1323, 0.0463], ["Si", 0.1397, 0.8835, 0.0429], ["Si", 0.3838, 0.6327, 0.0439], ["Si", 0.6294, 0.3828, 0.0444], ["Si", 0.8784, 0.1217, 0.0469], ["Si", 0.628, 0.8804, 0.0459], ["Si", 0.88, 0.6345, 0.0422], ["Si", 0.022, 0.2275, 0.0038], ["Si", 0.2408, 0.0388, 0.9971], ["Si", 0.0393, 0.7353, 0.9999], ["Si", 0.2508, 0.5286, 0.9952], ["Si", 0.5272, 0.2331, 0.0012], ["Si", 0.7321, 0.0231, 0.0003], ["Si", 0.5222, 0.7469, 0.9979], ["Si", 0.7237, 0.5372, 0.9996], ["Zr", 0.7552, 0.8885, 0.8932], ["O", 0.9281, 0.5755, 0.7144], ["O", 0.8275, 0.5819, 0.5366], ["O", 0.1879, 0.2697, 0.8175], ["O", 0.1594, 0.629, 0.8734], ["O", 0.9452, 0.3681, 0.6718], ["O", 0.1627, 0.2932, 0.6704], ["Zr", 0.8805, 0.7808, 0.6994], ["O", 0.2061, 0.329, 0.9052], ["Zr", 0.9689, 0.0199, 0.5688], ["Zr", 0.2135, 0.2206, 0.6123], ["O", 0.3276, 0.0789, 0.6546], ["O", 0.7609, 0.3897, 0.7652], ["O", 0.4373, 0.5623, 0.6744], ["O", 0.2681, 0.753, 0.7518], ["O", 0.1256, 0.3392, 0.5733], ["O", 0.2779, 0.7998, 0.5791], ["Zr", 0.4151, 0.1194, 0.7098], ["Zr", 0.6654, 0.5097, 0.5491], ["O", 0.6306, 0.1301, 0.9867], ["Zr", 0.1148, 0.4198, 0.8576], ["O", 0.3352, 0.2668, 0.4973], ["Zr", 0.67, 0.5893, 0.8938], ["Zr", 0.6273, 0.7682, 0.797], ["Zr", 0.3514, 0.3419, 0.7916], ["O", 0.6447, 0.6381, 0.4724], ["O", 0.4922, 0.5358, 0.8918], ["O", 0.726, 0.2074, 0.8233], ["O", 0.9883, 0.4486, 0.7999], ["O", 0.2543, 0.4746, 0.748], ["O", 0.1392, 0.1386, 0.4671], ["Hf", 0.591, 0.072, 0.8224], ["O", 0.9407, 0.889, 0.8754], ["O", 0.7132, 0.4083, 0.8746], ["O", 0.9191, 0.2207, 0.5543], ["Zr", 0.8649, 0.577, 0.7819], ["O", 0.9441, 0.7008, 0.8233], ["Zr", 0.9787, 0.4148, 0.5513], ["O", 0.3705, 0.3199, 0.5998], ["O", 0.0418, 0.8, 0.6654], ["O", 0.5448, 0.2138, 0.7686], ["O", 0.0527, 0.1055, 0.6221], ["O", 0.8494, 0.7843, 0.4878], ["O", 0.7624, 0.1898, 0.6482], ["O", 0.1535, 0.9427, 0.8063], ["O", 0.672, 0.4218, 0.6758], ["O", 0.4995, 0.0604, 0.5019], ["Zr", 0.1435, 0.7185, 0.6169], ["Zr", 0.674, 0.0126, 0.6402], ["Zr", 0.3397, 0.8824, 0.8037], ["O", 0.8079, 0.928, 0.6734], ["O", 0.8151, 0.412, 0.5926], ["O", 0.315, 0.5203, 0.9456], ["Zr", 0.8239, 0.4939, 0.6553], ["O", 0.1254, 0.1298, 0.9858], ["Hf", 0.9834, 0.7045, 0.5251], ["O", 0.3255, 0.8269, 0.8727], ["O", 0.1453, 0.7434, 0.4935], ["O", 0.9731, 0.0911, 0.8005], ["O", 0.0166, 0.7824, 0.9501], ["O", 0.7942, 0.0252, 0.5833], ["O", 0.7546, 0.6741, 0.6609], ["O", 0.5858, 0.5765, 0.6049], ["O", 0.0885, 0.05, 0.7139], ["Zr", 0.4302, 0.9484, 0.907], ["O", 0.0377, 0.591, 0.5805], ["O", 0.405, 0.0362, 0.8425], ["Zr", 0.9769, 0.1809, 0.6852], ["O", 0.0015, 0.8343, 0.7478], ["O", 0.4901, 0.4685, 0.7756], ["O", 0.6111, 0.7689, 0.8681], ["O", 0.6037, 0.0176, 0.8884], ["Hf", 0.496, 0.4095, 0.6356], ["O", 0.6956, 0.5815, 0.8199], ["Zr", 0.1673, 0.8747, 0.7138], ["O", 0.8805, 0.373, 0.4735], ["Zr", 0.1096, 0.4472, 0.7037], ["O", 0.2744, 0.8362, 0.6603], ["O", 0.7748, 0.956, 0.9549], ["O", 0.832, 0.1738, 0.7312], ["O", 0.778, 0.7431, 0.7576], ["O", 0.4714, 0.2987, 0.8473], ["O", 0.0135, 0.8323, 0.5747], ["Zr", 0.4522, 0.1977, 0.545], ["O", 0.5944, 0.3442, 0.5792], ["O", 0.5359, 0.8642, 0.6335], ["O", 0.5705, 0.107, 0.5915], ["O", 0.6214, 0.64, 0.9797], ["O", 0.9393, 0.2786, 0.963], ["O", 0.7468, 0.9317, 0.8212], ["Zr", 0.5692, 0.6959, 0.6615], ["O", 0.546, 0.7159, 0.7284], ["Zr", 0.8692, 0.3629, 0.9116], ["Zr", 0.3438, 0.6403, 0.8724], ["O", 0.959, 0.2878, 0.8608], ["O", 0.595, 0.0722, 0.698], ["O", 0.3074, 0.993, 0.7463], ["O", 0.3002, 0.4729, 0.842], ["O", 0.3124, 0.0174, 0.9497], ["O", 0.6981, 0.2496, 0.5077], ["O", 0.3596, 0.8765, 0.4728], ["O", 0.1341, 0.6209, 0.992], ["Zr", 0.3903, 0.6085, 0.7438], ["O", 0.5278, 0.9236, 0.7849], ["O", 0.4885, 0.284, 0.6832], ["O", 0.3134, 0.0878, 0.5702], ["O", 0.2974, 0.224, 0.7448], ["O", 0.4281, 0.6985, 0.8098], ["O", 0.9727, 0.508, 0.8985], ["Zr", 0.3627, 0.9328, 0.6099], ["O", 0.9891, 0.9948, 0.5041], ["O", 0.1611, 0.5719, 0.6616], ["O", 0.0361, 0.5248, 0.4966], ["O", 0.5217, 0.477, 0.5069], ["O", 0.4776, 0.8139, 0.952], ["O", 0.0418, 0.2679, 0.7444], ["Hf", 0.9929, 0.7019, 0.8915], ["Zr", 0.7465, 0.2196, 0.5764], ["Zr", 0.1545, 0.1222, 0.775], ["O", 0.8071, 0.7083, 0.9079], ["Zr", 0.8998, 0.2651, 0.7934], ["O", 0.7578, 0.4842, 0.9502], ["Zr", 0.6272, 0.3779, 0.8151], ["Zr", 0.673, 0.2516, 0.712], ["O", 0.4663, 0.283, 0.9552], ["Zr", 0.3803, 0.3681, 0.9061], ["Zr", 0.9552, 0.9072, 0.8086]]}, "structure_after_r2scan": {"lattice_angstrom": [[10.88, 0.0, 0.0], [0.0, 10.88, 0.0], [0.0, 0.0, 29.987]], "sites_fractional": [["Si", 0.0237, 0.032, 0.4541], ["Si", 0.244, 0.2241, 0.4539], ["Si", 0.9874, 0.469, 0.4482], ["Si", 0.2413, 0.7783, 0.4561], ["Si", 0.4596, 0.9744, 0.4574], ["Si", 0.7635, 0.2825, 0.4585], ["Si", 0.5246, 0.5333, 0.4548], ["Si", 0.744, 0.7282, 0.4529], ["Si", 0.1369, 0.3687, 0.4081], ["Si", 0.375, 0.1166, 0.4066], ["Si", 0.1197, 0.8864, 0.4065], ["Si", 0.3654, 0.6324, 0.4145], ["Si", 0.6247, 0.3842, 0.4096], ["Si", 0.8656, 0.1283, 0.4135], ["Si", 0.6217, 0.8755, 0.4146], ["Si", 0.876, 0.6179, 0.4061], ["Si", 0.9977, 0.2482, 0.3644], ["Si", 0.249, 0.0005, 0.3604], ["Si", 0.0005, 0.7507, 0.363], ["Si", 0.2539, 0.5032, 0.3642], ["Si", 0.5018, 0.25, 0.3644], ["Si", 0.7461, 0.9994, 0.366], ["Si", 0.4981, 0.7506, 0.3659], ["Si", 0.7493, 0.498, 0.3609], ["Si", 0.125, 0.125, 0.3175], ["Si", 0.375, 0.375, 0.3175], ["Si", 0.125, 0.625, 0.3175], ["Si", 0.375, 0.875, 0.3175], ["Si", 0.625, 0.125, 0.3175], ["Si", 0.875, 0.375, 0.3175], ["Si", 0.625, 0.625, 0.3175], ["Si", 0.875, 0.875, 0.3175], ["Si", 0.0, 0.0, 0.2721], ["Si", 0.25, 0.25, 0.2721], ["Si", 0.0, 0.5, 0.2721], ["Si", 0.25, 0.75, 0.2721], ["Si", 0.5, 0.0, 0.2721], ["Si", 0.75, 0.25, 0.2721], ["Si", 0.5, 0.5, 0.2721], ["Si", 0.75, 0.75, 0.2721], ["Si", 0.125, 0.375, 0.2268], ["Si", 0.375, 0.125, 0.2268], ["Si", 0.125, 0.875, 0.2268], ["Si", 0.375, 0.625, 0.2268], ["Si", 0.625, 0.375, 0.2268], ["Si", 0.875, 0.125, 0.2268], ["Si", 0.625, 0.875, 0.2268], ["Si", 0.875, 0.625, 0.2268], ["Si", 0.0, 0.25, 0.1814], ["Si", 0.25, 0.0, 0.1814], ["Si", 0.0, 0.75, 0.1814], ["Si", 0.25, 0.5, 0.1814], ["Si", 0.5, 0.25, 0.1814], ["Si", 0.75, 0.0, 0.1814], ["Si", 0.5, 0.75, 0.1814], ["Si", 0.75, 0.5, 0.1814], ["Si", 0.125, 0.125, 0.1361], ["Si", 0.375, 0.375, 0.1361], ["Si", 0.125, 0.625, 0.1361], ["Si", 0.375, 0.875, 0.1361], ["Si", 0.625, 0.125, 0.1361], ["Si", 0.875, 0.375, 0.1361], ["Si", 0.625, 0.625, 0.1361], ["Si", 0.875, 0.875, 0.1361], ["Si", 0.0017, 0.9946, 0.0903], ["Si", 0.2512, 0.2525, 0.0902], ["Si", 0.0007, 0.4982, 0.0878], ["Si", 0.2521, 0.7514, 0.0895], ["Si", 0.4987, 0.9979, 0.0909], ["Si", 0.7515, 0.2502, 0.0901], ["Si", 0.4983, 0.5003, 0.0902], ["Si", 0.7518, 0.7504, 0.0897], ["Si", 0.1332, 0.3751, 0.0411], ["Si", 0.3766, 0.1256, 0.0461], ["Si", 0.132, 0.8778, 0.0423], ["Si", 0.3784, 0.6279, 0.0432], ["Si", 0.6235, 0.3766, 0.0447], ["Si", 0.8737, 0.1171, 0.046], ["Si", 0.6248, 0.8763, 0.045], ["Si", 0.8744, 0.6276, 0.0415], ["Si", 0.0186, 0.2231, 0.0042], ["Si", 0.2339, 0.0316, 0.998], ["Si", 0.0305, 0.7287, 0.9993], ["Si", 0.2433, 0.5233, 0.9949], ["Si", 0.5214, 0.2269, 0.0013], ["Si", 0.7266, 0.018, 0.9988], ["Si", 0.5176, 0.74, 0.9981], ["Si", 0.7169, 0.5274, 0.9996], ["Zr", 0.7375, 0.8695, 0.893], ["O", 0.911, 0.5494, 0.7145], ["O", 0.8131, 0.5414, 0.5323], ["O", 0.1693, 0.2457, 0.8182], ["O", 0.1386, 0.6063, 0.873], ["O", 0.9197, 0.3409, 0.6747], ["O", 0.134, 0.2649, 0.6709], ["Zr", 0.8592, 0.7529, 0.6987], ["O", 0.1888, 0.3148, 0.9061], ["Zr", 0.9495, 0.9951, 0.5666], ["Zr", 0.1872, 0.1975, 0.6124], ["O", 0.305, 0.0528, 0.6548], ["O", 0.7436, 0.3664, 0.7662], ["O", 0.4172, 0.5343, 0.6737], ["O", 0.2498, 0.7286, 0.751], ["O", 0.097, 0.3164, 0.5749], ["O", 0.2642, 0.7638, 0.5807], ["Zr", 0.3948, 0.0936, 0.7089], ["Zr", 0.6488, 0.4712, 0.545], ["O", 0.6283, 0.1286, 0.9851], ["Zr", 0.0955, 0.3989, 0.8577], ["O", 0.3205, 0.2539, 0.4994], ["Zr", 0.6528, 0.569, 0.8937], ["Zr", 0.607, 0.7415, 0.7961], ["Zr", 0.3303, 0.3193, 0.7916], ["O", 0.6334, 0.6339, 0.4701], ["O", 0.4759, 0.5153, 0.89], ["O", 0.7067, 0.1843, 0.8239], ["O", 0.9736, 0.4263, 0.7984], ["O", 0.2347, 0.4493, 0.7483], ["O", 0.1278, 0.1353, 0.4673], ["Hf", 0.5743, 0.0463, 0.8204], ["O", 0.9215, 0.8662, 0.8744], ["O", 0.6931, 0.387, 0.8749], ["O", 0.8973, 0.1907, 0.5514], ["Zr", 0.8459, 0.5518, 0.7816], ["O", 0.924, 0.6776, 0.8233], ["Zr", 0.9542, 0.3914, 0.5473], ["O", 0.3454, 0.2955, 0.6015], ["O", 0.0209, 0.7689, 0.6659], ["O", 0.529, 0.1854, 0.7678], ["O", 0.028, 0.0802, 0.6215], ["O", 0.8338, 0.7674, 0.494], ["O", 0.7453, 0.1611, 0.6472], ["O", 0.1333, 0.9155, 0.8053], ["O", 0.6541, 0.3915, 0.6747], ["O", 0.4964, 0.0548, 0.5014], ["Zr", 0.1241, 0.688, 0.6176], ["Zr", 0.6523, 0.9824, 0.6384], ["Zr", 0.3217, 0.8577, 0.803], ["O", 0.7865, 0.8991, 0.6722], ["O", 0.7988, 0.3805, 0.5928], ["O", 0.301, 0.5116, 0.9437], ["Zr", 0.8048, 0.4665, 0.6536], ["O", 0.1213, 0.1252, 0.9858], ["Hf", 0.9778, 0.6854, 0.5238], ["O", 0.309, 0.8049, 0.8727], ["O", 0.1368, 0.7358, 0.4921], ["O", 0.9546, 0.0677, 0.8013], ["O", 0.0021, 0.7686, 0.9487], ["O", 0.7734, 0.9985, 0.5819], ["O", 0.7348, 0.6446, 0.6611], ["O", 0.5721, 0.5413, 0.6045], ["O", 0.0666, 0.0239, 0.7145], ["Zr", 0.4123, 0.931, 0.9061], ["O", 0.0139, 0.5696, 0.5806], ["O", 0.3877, 0.0128, 0.8404], ["Zr", 0.9558, 0.1537, 0.6848], ["O", 0.9786, 0.8084, 0.7475], ["O", 0.471, 0.4427, 0.7751], ["O", 0.596, 0.7456, 0.8668], ["O", 0.5853, 0.9953, 0.8865], ["Hf", 0.4767, 0.3828, 0.6352], ["O", 0.677, 0.5574, 0.8198], ["Zr", 0.1452, 0.8493, 0.7142], ["O", 0.8943, 0.3599, 0.4704], ["Zr", 0.0839, 0.4214, 0.7058], ["O", 0.25, 0.8142, 0.6603], ["O", 0.7649, 0.9506, 0.9523], ["O", 0.8114, 0.1466, 0.7316], ["O", 0.757, 0.7144, 0.7569], ["O", 0.451, 0.2775, 0.847], ["O", 0.0045, 0.8111, 0.5742], ["Zr", 0.4271, 0.1749, 0.5469], ["O", 0.5694, 0.3114, 0.5782], ["O", 0.5146, 0.8356, 0.6324], ["O", 0.5513, 0.0789, 0.5913], ["O", 0.6144, 0.6305, 0.9801], ["O", 0.9356, 0.2725, 0.9629], ["O", 0.7286, 0.9085, 0.8199], ["Zr", 0.5493, 0.6651, 0.6593], ["O", 0.527, 0.6867, 0.7269], ["Zr", 0.8494, 0.3412, 0.9121], ["Zr", 0.3223, 0.6184, 0.8736], ["O", 0.9393, 0.2679, 0.8606], ["O", 0.5745, 0.0462, 0.6959], ["O", 0.2866, 0.9688, 0.7461], ["O", 0.2814, 0.4517, 0.842], ["O", 0.302, 0.0045, 0.9501], ["O", 0.7007, 0.2852, 0.5094], ["O", 0.3534, 0.8726, 0.4734], ["O", 0.128, 0.6167, 0.9905], ["Zr", 0.3715, 0.5829, 0.7434], ["O", 0.5089, 0.897, 0.7833], ["O", 0.4692, 0.2572, 0.6829], ["O", 0.2899, 0.0616, 0.5704], ["O", 0.2792, 0.1994, 0.745], ["O", 0.4091, 0.6752, 0.8091], ["O", 0.9508, 0.4874, 0.8971], ["Zr", 0.3405, 0.9046, 0.6096], ["O", 0.9819, 0.9791, 0.5023], ["O", 0.1398, 0.542, 0.6627], ["O", 0.038, 0.5116, 0.4977], ["O", 0.5026, 0.474, 0.5043], ["O", 0.473, 0.8037, 0.9512], ["O", 0.0224, 0.2409, 0.7452], ["Hf", 0.9727, 0.6806, 0.8917], ["Zr", 0.7286, 0.1928, 0.5767], ["Zr", 0.1358, 0.0983, 0.7751], ["O", 0.7887, 0.6903, 0.909], ["Zr", 0.8812, 0.2407, 0.7939], ["O", 0.7428, 0.4679, 0.9501], ["Zr", 0.6084, 0.3549, 0.8156], ["Zr", 0.6539, 0.2235, 0.711], ["O", 0.456, 0.2756, 0.9555], ["Zr", 0.3647, 0.3512, 0.906], ["Zr", 0.9361, 0.8835, 0.8082]]}, "definitions": "The barrier for holes is the channel's valence edge less the insulator's, and that for electrons is the insulator's conduction edge less the channel's. By our own rule, the glass's valence edge passes over one filled level for every 20 anions, which in oxides usually puts it 0.2 to 0.7 eV under the highest, and with nitrogen can put it further. Its conduction edge passes over up to as many empty levels that are spread over fewer than ten atoms.", "run_times": ["r²SCAN and HSE06 on the channel's crystal in our DFT code (8 atoms): 26 s on 16 vCPUs (Intel Xeon).", "melt, quench and vibrations of the glass with PET-MAD, 6 runs (99 atoms): 2,124 to 2,845 s each on 4 vCPUs (AMD EPYC).", "r²SCAN relaxation of the glass in our DFT code, 6 runs (99 atoms): 138 to 307 s each on 16 vCPUs (AMD EPYC).", "levels of the glass in our DFT code, once with HSE06 and twice with dielectric-dependent PBE0, 6 runs (99 atoms): 221 to 571 s each on 16 vCPUs (AMD EPYC, Intel Xeon).", "melt and quench of the insulator on the channel with PET-MAD, 10 runs (215 atoms): 540 to 1,748 s each on 16 vCPUs (AMD EPYC, Intel Xeon).", "r²SCAN relaxation of the stack in our DFT code, 10 runs (215 atoms): 128 to 600 s each on 16 vCPUs (AMD EPYC, Intel Xeon)."]}